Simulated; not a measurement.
{"material": "amorphous TiO₂", "defect": "Al in place of Ti", "method": "These results are calculated by density functional theory, in the hybrid HSE06 unless a key names another functional. The film is modelled by 6 periodic cells, with no surface, which were chosen from 8 for a low energy and a wide gap. First the learned potential PET-MAD-S 1.6 quenched them from the melt at about 50 K/ps, with springs to keep hot anions from pairing. r²SCAN then aged each by keeping whichever of over 100 local disturbances lowered it, and r²SCAN+rVV10 relaxed it to zero stress. Plain r²SCAN then relaxed its atoms once more. Each site is a random Ti atom of a cell. The film only relaxes about the defect, and isn't melted or annealed with it, so an impurity that was there during growth may be bonded otherwise. Our plane-wave PAW DFT code relaxed each charge at fixed volume and spin, first in r²SCAN (500 eV) from distorted starts and from the neighbouring charges' structures, and then in HSE06 (450 eV) from the best of those, at Γ. Spin–orbit coupling and zero-point motion are left out. Charged cells have Kumagai and Oba's correction, and vertical levels that of Gake et al., both in our own code, with the film's dielectric constants from perturbation theory in r²SCAN, at Γ in one to three of its cells.", "known_error": "In our tests, mostly on vacancies, H and main-group guests in oxides and nitrides, a site's thermodynamic level in HSE06 moved by 0.05 eV in VASP at the same structures (root mean square), by 0.2 in a cell four times as large, and by 0.2 with 60% more starts, which moved a mean of six sites by 0.1. Most hardly moved, and a few by 1 eV or more. Those starts moved HSE06's vertical levels by 0.4 eV, and formation energies in both HSE06 and r²SCAN by 0.2, apart from two sites in Si₃N₄. Where we compared them, HSE06's gaps of such cells lay from about 1.5 eV under measured ones (SiO₂ and AlN) to about 1 over (Nb₂O₅), so whether a level near an edge is in a real film's gap isn't settled.", "check_against_measurements": "In HSE06, eleven vertical levels in amorphous oxides were 0.9 eV from measured absorption, photoemission and detrapping energies (root mean square), which misses our bar of 0.6, though an absorption also has the attraction that these leave out. The error in a change was 1.2 eV, against 2.1 for predicting none. HSE06's thermodynamic levels in two silicate glasses failed against redox potentials in melts: under 80% of pairs were in order, and changes were worse than predicting none. A melt compensates each charge and these cells don't, and the errors follow the defect's charge, by about 1 eV for each unit.", "definitions": "A level is the Fermi level at which two relaxed charges are equal in energy, whatever barrier lies between them. A vertical level keeps the atoms of its first charge, and has no attraction between electron and hole. Each method's edges are its own highest filled and lowest empty levels of the same cell with nothing added. They can be tail states, and they and the film's own traps can lie on the miscoordinated atoms that a fast quench leaves. U is the level at which a charge gains an electron less that at which it loses one. It is given only at sites where every carrier is on or beside the defect, and the spin on the Al changes in both steps with no bond between anions made or broken, so its mean needn't be the difference of the mean levels. A carrier counts as spread if under about half of it lies in a sphere of 15 atoms' volume. So small a cell can't hold a shallow, hydrogen-like state. A state with no unpaired electron is spin-restricted. Each method has its own state of each charge, which is the lowest that it found, except that one with a spread carrier has to be 0.7 eV lower to count, and one with a carrier trapped elsewhere 0.5 eV. Charges that weren't tried can be lower, as the film itself can trap further carriers. A bond is any contact within 0.45 Å of the covalent radii's sum that no third atom bridges at over 80°. Formation energies have the Fermi level at the method's own valence edge, and exchange atoms with fcc Al and ω-Ti. They leave out what the glass itself gained, where undoing the defect shows a gain. If the Al held all the change, its formal valence would be the charge plus 4. An atom's spin or share is that in its Voronoi cell.", "charges_tried": ["0", "−1"], "site": "3 of 6", "place_angstrom": [1.9, 1.37, 3.67], "bonds_of_the_Ti_that_was_there_in_r2scan": "O at 1.78, O at 1.82, O at 1.88, O at 1.97, O at 2.13 Å", "the_host_cells_atoms_by_number_of_bonds_in_r2scan": {"O": {"2": 15, "3": 51, "4": 6}, "Ti": {"5": 11, "6": 23, "7": 2}}, "structure_before_relaxing_made_from_the_r2scan_host": {"lattice_angstrom": [[10.487, 0.106, 0.014], [0.114, 10.981, 0.241], [0.017, 0.239, 10.713]], "positions_angstrom": {"O1": [6.76, 10.45, 10.22], "O2": [5.53, 4.83, 2.28], "O3": [4.77, 5.55, 10.15], "O4": [4.25, 8.07, 8.54], "O5": [6.57, 1.28, 1.33], "O6": [2.35, 3.66, 6.35], "O7": [2.44, 10.53, 4.53], "O8": [7.01, 5.62, 9.1], "O9": [0.89, 9.74, 0.11], "O10": [2.96, 9.18, 2.09], "O11": [5.14, 6.14, 7.32], "O12": [2.54, 11.28, 7.85], "O13": [1.26, 11.02, 2.43], "O14": [10.51, 5.24, 1.99], "O15": [5.25, 8.4, 5.93], "O16": [8.03, 5.24, 6.68], "O17": [10.33, 3.77, 10.89], "O18": [1.51, 1.32, -0.18], "O19": [10.34, 4.93, 7.31], "O20": [3.52, 6.74, 1.22], "O21": [10.3, 7.32, 6.8], "O22": [0.78, 2.41, 7.95], "O23": [7.03, 9.34, 4.1], "O24": [3.74, 6.77, 4.85], "O25": [6.07, 3.58, 7.82], "O26": [4.7, 3.18, 0.64], "O27": [0.74, 2.7, 3.22], "O28": [9.84, 6.08, 9.46], "O29": [2.83, 9.12, 6.83], "O30": [0.33, 7.08, 0.6], "O31": [8.21, 10.33, 1.95], "O32": [8.21, 3.77, 2.57], "O33": [4.35, 1.87, 6.59], "O34": [9.52, 1.55, 1.7], "O35": [2.28, 6.34, 6.64], "O36": [9.49, 0.78, 10.05], "O37": [1.32, 7.17, 3.48], "O38": [3.7, 0.89, 0.93], "O39": [1.83, 5.41, 9.43], "O40": [3.73, 10.24, 10.18], "O41": [3.15, 4.97, 3.31], "O42": [10.23, 10.97, 6.58], "O43": [1.46, 1.49, 5.5], "O44": [0.58, 9.13, 5.17], "O45": [6.75, 1.93, 5.93], "O46": [3.51, 2.12, 3.72], "O47": [2.32, 4.02, 0.86], "O48": [6.95, 8.31, 8.52], "O49": [8.75, 9.08, 10.48], "O50": [0.47, 4.95, 4.96], "O51": [6.54, 6.06, 4.81], "O52": [5.69, 9.83, 1.75], "O53": [7.14, 3.56, 0.11], "O54": [5.52, 7.39, 3.0], "O55": [8.14, 7.61, 2.1], "O56": [1.34, 7.93, 8.83], "O57": [5.59, 1.83, 9.49], "O58": [9.43, 2.62, 5.8], "O59": [5.1, 4.12, 5.14], "O60": [5.49, 11.17, 4.68], "O61": [5.88, 7.73, 0.26], "O62": [5.42, 10.62, 7.65], "O63": [3.34, 3.02, 9.01], "O64": [6.24, 2.22, 3.41], "O65": [7.73, 0.83, 7.91], "O66": [9.6, 9.26, 8.29], "O67": [8.37, 7.79, 5.57], "O68": [8.86, 3.25, 8.81], "O69": [8.22, 0.63, 4.18], "O70": [10.38, 9.05, 2.5], "O71": [9.11, 6.4, 3.88], "O72": [7.87, 10.01, 6.6], "Ti73": [10.1, 7.09, 2.41], "Ti74": [6.88, 0.27, 3.06], "Ti75": [0.61, 5.41, 10.81], "Ti76": [2.98, 2.71, 10.76], "Ti77": [8.49, 1.1, 5.98], "Ti78": [5.48, 0.38, 0.22], "Ti79": [4.95, 5.67, 3.89], "Ti80": [7.42, 7.51, 3.91], "Ti81": [9.43, 6.11, 5.74], "Ti82": [3.8, 7.49, 6.71], "Ti83": [4.58, 8.16, 1.65], "Ti84": [1.07, 6.27, 8.04], "Ti85": [3.83, 9.94, 8.34], "Ti86": [7.85, 9.9, 8.75], "Ti87": [0.51, 3.39, 6.18], "Ti88": [2.47, 10.56, 0.81], "Ti89": [1.44, 9.22, 3.44], "Ti90": [6.04, 1.59, 7.64], "Ti91": [1.59, 10.61, 6.23], "Ti92": [5.01, 2.14, 4.78], "Ti93": [0.11, 8.61, 9.93], "Ti94": [6.15, 4.94, 6.49], "Ti95": [5.8, 7.1, 9.22], "Ti96": [2.7, 2.28, 7.46], "Ti97": [3.92, 4.97, 1.14], "Ti98": [9.79, -0.08, 1.13], "Ti99": [6.17, 9.84, 5.77], "Ti100": [9.58, 9.05, 6.4], "Ti101": [9.91, 3.35, 2.09], "Ti102": [5.78, 3.96, 9.72], "Ti103": [6.61, 3.27, 1.87], "Ti104": [2.11, 5.84, 4.5], "Ti105": [8.69, 4.97, 8.52], "Ti106": [7.34, 8.94, 0.95], "Ti107": [10.29, 2.3, 9.58], "Al108": [1.9, 1.37, 3.67]}}, "gap_in_hse06_ev": 4.27, "gap_in_r2scan_ev": 3.01, "levels": [{"charges": "0/−1", "above_valence_edge_in_hse06_ev": 0.66, "below_conduction_edge_in_hse06_ev": 3.61, "above_valence_edge_in_r2scan_ev": 0.43, "notes_on_hse06": ["Here the spin changes on the atoms beside the Al, and hardly on the Al itself."]}], "vertical_levels": [{"from_charge": "0", "to_charge": "−1", "above_valence_edge_in_hse06_ev": 2.56, "below_conduction_edge_in_hse06_ev": 1.71}], "states_in_hse06": [{"charge": "0", "unpaired_electrons": 1, "carriers": "on or beside the defect", "lowest_of_the_charges_tried_at_fermi_levels": "below 0.66 eV", "formation_energy_in_r2scan_ev": 2.81, "bonds_of_the_added_Al": "O at 1.84, O at 1.85, O at 1.86, O at 1.87, O at 1.88 Å", "atoms_with_most_spin": [{"atom": "O46", "spin": 0.93, "from_the_added_atom_angstrom": 1.8, "bonds": "Al at 1.84, Ti at 2.12 Å"}], "other_minima": [{"uncorrected_energy_over_this_in_hse06_ev": -0.49, "unpaired_electrons": 1, "carriers": "some trapped elsewhere in the film"}, {"uncorrected_energy_over_this_in_hse06_ev": -0.44, "unpaired_electrons": 1, "carriers": "some trapped elsewhere in the film"}], "unpaired_electrons_tried_in_either_method": [1], "starts": {"HSE06": 4, "r²SCAN": 11}, "largest_force_ev_per_angstrom": 0.046, "relaxed_positions_of_atoms_that_moved_over_0.15_angstrom": {"O6": [2.09, 3.6, 6.35], "O18": [1.51, 1.3, 0.0], "O22": [0.78, 2.13, 8.21], "O27": [0.72, 2.68, 3.51], "O34": [9.6, 1.57, 1.82], "O38": [3.78, 0.84, 0.82], "O40": [3.59, 10.17, 10.11], "O41": [3.12, 4.9, 3.53], "O46": [3.44, 1.98, 3.6], "O63": [3.24, 2.85, 8.99], "Ti87": [0.56, 3.18, 5.41], "Ti96": [2.47, 2.21, 7.44], "Ti97": [3.99, 4.96, 1.0], "Al108": [1.79, 1.16, 3.65]}}, {"charge": "−1", "unpaired_electrons": 0, "lowest_of_the_charges_tried_at_fermi_levels": "above 0.66 eV", "formation_energy_in_r2scan_ev": 3.24, "correction_included_in_hse06_ev": 0.13, "bonds_of_the_added_Al": "O at 1.77, O at 1.88, O at 1.88, O at 1.89, O at 1.92 Å", "other_minima": [{"uncorrected_energy_over_this_in_hse06_ev": 0.09, "unpaired_electrons": 0}], "unpaired_electrons_tried_in_either_method": [0], "starts": {"HSE06": 3, "r²SCAN": 10}, "largest_force_ev_per_angstrom": 0.011, "relaxed_positions_of_atoms_that_moved_over_0.15_angstrom": {"O6": [2.08, 3.61, 6.37], "O18": [1.52, 1.31, 0.01], "O22": [0.78, 2.13, 8.23], "O27": [0.69, 2.68, 3.52], "O38": [3.79, 0.84, 0.8], "O40": [3.59, 10.16, 10.12], "O41": [3.1, 4.96, 3.47], "O63": [3.25, 2.84, 8.98], "Ti87": [0.55, 3.19, 5.42], "Ti92": [4.85, 2.13, 4.72], "Ti96": [2.47, 2.2, 7.42], "Ti97": [3.99, 4.97, 1.0], "Al108": [1.86, 1.21, 3.67]}}]}